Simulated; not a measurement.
{"formula": "ZnAl2Te4", "space_group": "P-42m", "property": "spin–orbit splittings at the band edges", "method": {"name": "r²SCAN with spin–orbit coupling", "program": "dft", "known_error": "In our tests on 11 semiconductors with no atom heavier than tellurium, r²SCAN's split-off energies were typically 5% under the measured ones (in Carrier and Wei, arXiv:cond-mat/0403409), while its gaps are usually too narrow, and its spin splittings have had only one test against measurement (Sakano et al., arXiv:1205.3005)."}, "notes": ["The bands, and so the gap, were made self-consistent with spin–orbit coupling, with no atom moved.", "The remaining notes are on the crystal's structure and ground state.", "The gap in r²SCAN+rVV10 is typically 20 to 30% too narrow, by our tests.", "With spin–orbit coupling a gap in r²SCAN+rVV10 is usually too narrow, so it needn't be nearer the real one than the gap without."], "caution": "The crystal's structure or ground state is in some doubt; see the notes after the results.", "values": {"r²SCAN_gap_without_the_coupling_eV": 1.94, "r²SCAN_gap_with_the_coupling_eV": 1.71, "valence_top_at": "Γ", "conduction_bottom_at": "Γ", "valence_spin_splitting_meV": 0, "valence_spin_splitting_coefficient_α_eV_Å": 0.06, "conduction_spin_splitting_meV": 0, "conduction_spin_splitting_coefficient_α_eV_Å": 0.12}, "structure": {"cell": {"a": 5.91, "c": 6.054}, "sites": [["Zn", "1a", 0, 0, 0], ["Al", "2f", 0.5, 0, 0.5], ["Te", "4n", 0.2668, 0.2668, 0.235]], "relaxed_in": "r²SCAN+rVV10", "starting_structure": "a calculated one from the Alexandria database"}, "ground_state": {"method": "r²SCAN+rVV10", "program": "dft", "energy_above_hull_meV_per_atom": 6, "magnetic_order": "none"}, "notes_on_the_results": {"notes": ["Without the coupling, neither edge is a threefold level that lies clear of the other bands, so no split-off energy is given.", "Spins at the valence edge: the band's two branches lie within 1 meV of each other. Near Γ they part by 2αk, with a linear coefficient α of 0.06 eV Å across [0 0 1] and next to nothing along it. The two branches carry next to no spin.", "Spins at the conduction edge: the band's two branches lie within 1 meV of each other. Near Γ they part by 2αk, with a linear coefficient α of 0.12 eV Å across [0 0 1] and next to nothing along it. The spins turn the opposite way to k as k goes round the point, in Dresselhaus's pattern. Their component along any one axis makes up at most 50% of their squared length, with each direction of k weighted by its splitting squared. Rashba's pattern makes up 0% of the spins' squared length, with the same weights.", "The remaining notes are on the crystal's structure and ground state.", "The crystal lies 6 meV per atom above another structure of this formula, a measured one (COD 1537369) in space group I-4."]}, "run_times": {"this_property": ["r²SCAN single point, 2 runs (7 atoms): 7 s (48 k-points) and 12 s (192 k-points) on 4 vCPUs (AMD EPYC).", "r²SCAN single point with band energies, 2 runs (7 atoms, 48 k-points): 9 s (bands at 14 k-points) and 13 s (bands at 55 k-points) on 4 vCPUs (AMD EPYC).", "r²SCAN+SOC single point with band energies (7 atoms, 48 k-points, with a search for the band edges over many further k-points): 20 s on 16 vCPUs (AMD EPYC).", "Together these used 8.1 vCPU-minutes."]}}